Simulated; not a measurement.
{"material": "amorphous Hf₅₈Zr₄₂ oxynitride with 35% N", "family": "amorphous high-κ oxides", "design": {"base": "Hf", "second": "Zr", "second_percent": 42, "third": null, "third_percent": 0, "fourth": null, "fourth_percent": 0, "nitrogen": 35}, "nominal_atomic_percent": {"Hf": 21.46, "N": 22.05, "O": 40.94, "Zr": 15.54}, "method": "One cell of this glass, which learned potentials quenched from the melt and DFT then relaxed. One cell's values scatter about the glass's. Springs kept the hot anions from pairing. So fast a quench leaves more disorder than a real glass has, and the composition may really crystallise or unmix. VASP then calculated the cells in r²SCAN+rVV10 at one k-point, without spin. A cell counts as relaxed if no force is over 0.15 eV/Å. A learned potential proposes how the ions follow a strain or a field, and directions in which it slides are pinned. That can leave one cell's modulus a fifth too high. The moduli are Voigt's averages, an upper bound. Neighbours are counted within 1.32 times the cation's usual distance to its three nearest anions, and their means are over the cations. The mean bond length averages each kind of bond's median. The formation energy is from the elements' crystals and molecules, whose runs had their own cutoff and k-meshes, with no correction. The electrons' responses are plain r²SCAN's. The spectrum is of independent electrons on a finer mesh, with the empty bands raised by HSE06's shift. Tauc's line is fitted where α is 30,000 to 200,000 per cm, and no gap is given where it ends well below the cells' lowest transitions. The index is at 633 nm, from ε∞ in a finite field, with that spectrum's dispersion.", "check_against_measurements": {"summary": "Against measurements on dense films and bulk glasses of oxides and oxynitrides, this method's mean error, and its root-mean-square error in a change, were: density 1% low and 5% (45 cases); Young's modulus 18% low and 21% (29 cases); index 1% high and 3% (34 cases); dielectric constant κ 3% low and 37% (76 cases); Tauc gap 13% low and 23% (31 cases, and 1 with no value). Over amorphous materials of all sorts, they were 1% high and 2% for 50 bond lengths, and 1% high and 13% for 53 coordination numbers. No formation energy or thermal conductivity was compared.", "properties": {"density": {"bar": "met", "least_change_taken_as_resolved": "12%"}, "Young's modulus": {"bar": "missed, with an error in a change of 21% (23% among films), against a bar of 11% and 64% for predicting no change", "least_change_taken_as_resolved": "26%"}, "refractive index": {"bar": "missed, with an error in a change of 4.1% among films, against a bar of 3.5% and 19% for predicting no change", "least_change_taken_as_resolved": "7%"}, "dielectric constant κ": {"bar": "missed, with an error in a change of 37% (45% among films), against a bar of 15% and 90% for predicting no change", "least_change_taken_as_resolved": "57%"}, "Tauc gap": {"bar": "missed, with an error in a change of 23%, against a bar of 9% and 39% for predicting no change", "least_change_taken_as_resolved": "26%"}, "mean bond length": {"bar": "missed, with an error in a change of 2.7% among films, against a bar of 2% and 22% for predicting no change", "least_change_taken_as_resolved": "4%"}, "mean coordination number": {"bar": "missed, with an error in a change of 13% (15% among films), against a bar of 10% and 69% for predicting no change", "least_change_taken_as_resolved": "17%"}}}, "known_limit": "In the comparison with measurements, five of nine films with much La or Zr had a calculated κ of 1.6 to 1.8 times the measured one, though two of LaLuO₃ had a third too little. So a rise in κ that comes from adding either may not be real.", "atoms_in_the_cell": {"Hf": 22, "N": 22, "O": 41, "Zr": 15}, "density_g_per_cm3": 8.205, "youngs_modulus_gpa": 159.398, "mean_coordination": 6.162, "mean_bond_length_angstrom": 2.144, "formation_energy_ev_per_atom": -2.966, "static_dielectric_constant": 27.659, "refractive_index": 2.437, "tauc_gap_ev": 3.43, "bulk_modulus_gpa": 156.265, "shear_modulus_gpa": 59.925, "electronic_dielectric_constant": 5.591, "hse06_gap_between_levels_at_gamma_ev": 3.273, "failures": [], "structure_from_the_learned_potential": {"cubic_cell_side_angstrom": 10.824, "positions_angstrom": {"Hf": [[5.611, 10.184, 3.446], [9.309, 9.993, 0.99], [1.264, 0.558, 9.703], [9.183, 2.67, 9.869], [7.268, 5.212, 0.065], [0.055, 7.152, 3.666], [5.188, 8.146, 1.375], [1.978, 9.836, 1.585], [6.931, 4.837, 7.593], [10.592, 1.66, 6.958], [3.171, 1.819, 2.967], [7.709, 7.313, 2.92], [10.705, 5.052, 7.041], [3.42, 0.011, 6.112], [8.872, 10.471, 8.753], [2.518, 5.084, 4.43], [8.68, 7.707, 6.387], [2.198, 6.345, 1.231], [5.523, 4.855, 2.758], [2.839, 8.353, 9.306], [4.314, 3.361, 10.4], [10.182, 6.906, 9.815]], "N": [[10.203, 3.391, 5.892], [4.228, 0.768, 4.33], [1.907, 1.313, 6.669], [0.347, 10.535, 0.461], [9.274, 5.884, 3.413], [4.778, 4.015, 8.466], [4.525, 7.341, 8.717], [1.513, 0.532, 2.929], [10.105, 4.837, 9.044], [8.669, 1.568, 8.086], [2.929, 10.287, 10.214], [4.06, 10.02, 1.975], [10.262, 7.344, 7.731], [6.941, 3.224, 6.344], [6.782, 8.018, 7.049], [7.085, 0.433, 4.695], [6.345, 6.45, 1.415], [7.609, 8.481, 4.678], [6.659, 5.825, 4.147], [0.918, 6.181, 5.406], [8.543, 0.884, 0.037], [4.895, 1.198, 6.933]], "O": [[5.702, 9.299, 10.598], [3.675, 1.971, 1.046], [1.491, 8.015, 2.412], [3.483, 7.659, 0.44], [6.16, 0.908, 1.989], [2.883, 4.802, 10.808], [1.032, 5.47, 2.78], [1.724, 4.304, 7.839], [3.382, 4.1, 5.972], [2.624, 2.381, 9.489], [3.535, 6.681, 5.519], [0.042, 10.575, 8.317], [9.563, 8.626, 2.696], [5.738, 4.001, 0.863], [8.558, 5.591, 6.42], [8.744, 9.811, 6.749], [2.534, 9.288, 7.285], [10.268, 0.602, 5.225], [4.464, 3.374, 3.67], [8.966, 8.793, 10.111], [7.391, 3.634, 9.272], [5.5, 1.708, 9.931], [0.191, 2.267, 8.963], [8.964, 6.208, 0.668], [8.369, 3.642, 0.854], [5.202, 8.079, 3.381], [5.548, 5.764, 6.629], [1.104, 7.812, 10.312], [7.026, 3.24, 3.423], [9.567, 3.144, 3.108], [4.934, 9.389, 5.528], [1.786, 3.128, 3.798], [9.254, 0.517, 2.706], [10.425, 8.531, 5.177], [6.771, 10.424, 8.448], [7.332, 6.306, 9.198], [2.036, 6.834, 8.064], [3.606, 5.719, 2.718], [0.52, 5.616, 0.328], [7.081, 9.173, 2.036], [0.016, 3.087, 0.523]], "Zr": [[5.563, 7.304, 5.294], [4.707, 0.22, 0.284], [6.514, 1.912, 8.175], [6.305, 8.087, 9.029], [1.118, 4.02, 9.856], [3.712, 5.739, 7.511], [7.879, 1.867, 1.937], [8.408, 4.294, 4.66], [3.181, 2.737, 7.448], [10.076, 4.696, 1.724], [0.185, 1.832, 3.79], [6.647, 10.064, 6.422], [8.975, 10.047, 4.346], [5.803, 2.171, 4.928], [1.089, 7.925, 6.631]]}}, "structure_relaxed_by_dft": {"cubic_cell_side_angstrom": 10.82, "positions_angstrom": {"Hf": [[5.629, 10.163, 3.429], [9.278, 9.994, 0.994], [1.233, 0.571, 9.722], [9.186, 2.695, 9.843], [7.285, 5.206, 0.052], [0.058, 7.149, 3.682], [5.16, 8.123, 1.355], [1.985, 9.777, 1.542], [6.965, 4.834, 7.588], [10.583, 1.655, 6.949], [3.178, 1.79, 2.959], [7.702, 7.315, 2.897], [10.711, 5.06, 7.06], [3.429, 0.006, 6.084], [8.851, 10.472, 8.75], [2.523, 5.05, 4.431], [8.668, 7.698, 6.373], [2.237, 6.286, 1.29], [5.543, 4.823, 2.752], [2.83, 8.354, 9.287], [4.312, 3.348, 10.409], [10.143, 6.938, 9.821]], "N": [[10.187, 3.406, 5.917], [4.254, 0.763, 4.322], [1.911, 1.304, 6.65], [0.331, 10.517, 0.475], [9.271, 5.893, 3.435], [4.787, 3.97, 8.455], [4.533, 7.279, 8.791], [1.527, 0.499, 2.901], [10.086, 4.843, 9.07], [8.665, 1.585, 8.093], [2.911, 10.303, 10.213], [4.066, 10.014, 1.978], [10.238, 7.339, 7.73], [6.97, 3.221, 6.338], [6.776, 8.026, 7.053], [7.097, 0.445, 4.681], [6.327, 6.438, 1.404], [7.588, 8.495, 4.668], [6.659, 5.833, 4.141], [0.931, 6.196, 5.419], [8.539, 0.902, 0.029], [4.908, 1.184, 6.913]], "O": [[5.679, 9.29, 10.579], [3.675, 1.972, 1.042], [1.47, 7.982, 2.402], [3.385, 7.712, 0.484], [6.161, 0.914, 1.985], [2.907, 4.812, 10.813], [1.033, 5.448, 2.812], [1.715, 4.304, 7.857], [3.346, 4.068, 5.983], [2.614, 2.39, 9.51], [3.563, 6.623, 5.472], [0.024, 10.591, 8.314], [9.553, 8.63, 2.698], [5.759, 3.986, 0.851], [8.566, 5.588, 6.436], [8.727, 9.809, 6.749], [2.557, 9.285, 7.286], [10.268, 0.611, 5.216], [4.44, 3.375, 3.676], [8.918, 8.792, 10.104], [7.384, 3.65, 9.271], [5.5, 1.705, 9.928], [0.196, 2.286, 8.962], [8.948, 6.224, 0.7], [8.392, 3.658, 0.845], [5.233, 8.069, 3.353], [5.562, 5.765, 6.652], [1.038, 7.908, 10.189], [7.016, 3.253, 3.422], [9.568, 3.153, 3.115], [4.937, 9.377, 5.512], [1.786, 3.099, 3.775], [9.251, 0.521, 2.692], [10.404, 8.53, 5.187], [6.762, 10.446, 8.436], [7.378, 6.308, 9.188], [2.063, 6.835, 8.037], [3.625, 5.688, 2.724], [0.533, 5.674, 0.347], [7.082, 9.177, 2.0], [0.051, 3.094, 0.542]], "Zr": [[5.554, 7.283, 5.278], [4.699, 0.216, 0.274], [6.491, 1.927, 8.177], [6.319, 8.071, 9.037], [1.123, 4.042, 9.876], [3.727, 5.709, 7.505], [7.875, 1.881, 1.929], [8.423, 4.276, 4.679], [3.152, 2.714, 7.464], [10.078, 4.71, 1.736], [0.2, 1.8, 3.748], [6.64, 10.063, 6.414], [8.969, 10.053, 4.34], [5.793, 2.174, 4.919], [1.058, 7.952, 6.657]]}}, "run_times": ["melt and quench on the learned potential PET-MAD-S 1.6 (with VASP's single points, to correct its pressure), 6 runs (100 atoms): 2,975 to 8,507 s each on 4 vCPUs (AMD EPYC, Intel Xeon).", "r²SCAN+rVV10 relaxation in VASP, 6 runs (100 atoms): 382 to 1,646 s each on 16 vCPUs (AMD EPYC, Intel Xeon).", "r²SCAN response to a field in VASP, 4 runs (100 atoms): 1,840 to 3,181 s each on 16 vCPUs (AMD EPYC).", "r²SCAN+rVV10 force constants in VASP, 4 runs (100 atoms): 561 to 1,147 s each on 16 vCPUs (AMD EPYC, Intel Xeon).", "r²SCAN+rVV10 elastic constants in VASP, 6 runs (100 atoms): 847 to 4,315 s each on 16 vCPUs (AMD EPYC, Intel Xeon).", "HSE06 levels in VASP, 4 runs (100 atoms): 235 to 315 s each on 16 vCPUs (AMD EPYC).", "r²SCAN optical spectrum in VASP, 4 runs (100 atoms): 586 to 1,184 s each on 16 vCPUs (AMD EPYC, Intel Xeon)."]}